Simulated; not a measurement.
{"formula": "LaAlO3", "space_group": "R-3c", "property": "the elastic constants, and the bulk, shear and Young's moduli", "method": {"name": "small strains, starting from the crystal as relaxed in r²SCAN+rVV10", "program": "our DFT code", "run_in": "r²SCAN+rVV10", "as_run": ["Our DFT code strained the relaxed crystal, in r²SCAN+rVV10."], "in_general": "The cell is strained slightly along each independent direction, its atoms are relaxed, and the elastic constants are read from the stresses, in the ground state's own method and magnetic order. The moduli are Hill's means for a dense polycrystal at 0 K. They say how a perfect crystal gives at first, and nothing of when it yields or breaks. Our DFT code, VASP or ABINIT gives the forces and stresses, and our own scripts fit the constants to them. Outside our DFT code they also relax the atoms, and they correct VASP's stress for its cutoff."}, "notes": ["Our DFT code strained the relaxed crystal, in r²SCAN+rVV10."], "structure": {"cell": {"a": 5.354, "c": 13.078}, "sites": [["La", "6a", 0, 0, 0.25], ["Al", "6b", 0, 0, 0], ["O", "18e", 0.4723, 0, 0.25]], "relaxed_in": "r²SCAN+rVV10", "starting_structure": "a measured one from the Crystallography Open Database"}, "values": {"bulk_modulus_in_GPa": 206, "shear_modulus_in_GPa": 113, "Young's_modulus_in_GPa": 287}, "notes_on_the_results": {"notes": ["Elastic constants in GPa (atoms relaxed under strains of about 1%, x along a and y in the plane of a and b): C₁₁ = 361, C₁₂ = 141, C₁₃ = 107, C₃₃ = 417, C₄₄ = 126, C₁₄ = 53.1.", "A polycrystal, by Hill's mean: bulk modulus 206 GPa, shear modulus 113 GPa, Young's modulus 287 GPa, Poisson's ratio 0.27."]}, "run_times": {"this_calculation": ["Our DFT code, r²SCAN+rVV10 relaxation in a fixed cell for the elastic constants, 4 runs (10 atoms, 6×6×6 k-mesh): from 11 s (5 steps) to 22 s (9 steps) on 16 vCPUs, summing to 72 s.", "Our DFT code, r²SCAN+rVV10 relaxation in a fixed cell for the elastic constants (10 atoms, 6×6×6 k-mesh, 1 step): 5 s on 4 vCPUs (Intel Xeon 6975P-C).", "Together these used 20 vCPU-minutes."]}}